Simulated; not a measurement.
{"formula": "CsK2VBr8", "space_group": "P2/m", "property": "band gap", "method": {"name": "HSE06, without phonons or spin–orbit coupling", "program": "dft", "known_error": "In our tests HSE06 left no gap in two magnets that are measured to have one of about 1 eV or more."}, "notes": ["The calculation keeps the crystal's symmetry, so it could miss a gap that needs orbitals or charges to order, or atoms to pair.", "The remaining notes are on the crystal's structure and ground state.", "Without a U, r²SCAN+rVV10 can turn an insulating oxide or halide with moments into a metal.", "r²SCAN+rVV10 can give a metal moments that are too large, or that the real one lacks, and can choose the wrong order."], "structure": {"cell": {"a": 5.873, "b": 7.042, "c": 9.418, "beta": 107.37}, "sites": [["Cs", "1a", 0, 0, 0], ["K", "2n", 0.3411, 0.5, 0.6816], ["V", "1c", 0, 0, 0.5], ["Br", "2m", 0.3562, 0, 0.7281], ["Br", "2n", 0.2475, 0.5, 0.002], ["Br", "4o", 0.1758, 0.2475, 0.3772]], "relaxed_in": "r²SCAN+rVV10", "starting_structure": "a calculated one from the Alexandria database"}, "values": {"band_gap_eV": 0.0}, "ground_state": {"method": "r²SCAN+rVV10", "program": "dft", "energy_above_hull_meV_per_atom": 31, "band_gap_eV": 0.0, "magnetic_order": "ferromagnetic"}, "notes_on_the_results": {"notes": ["Neither spin has a gap at the Fermi level in HSE06."]}, "run_times": {"this_property": ["HSE06 single point with band energies, 2 runs (12 atoms, 54 k-points, bands at 13 k-points, spin-polarised): 47 to 77 s each on 32 vCPUs (Intel Xeon).", "PBEsol+U single point, 6 runs (12 atoms, 6 k-points, spin-polarised): 6 to 11 s each on 4 vCPUs (Intel Xeon), summing to 58 s.", "PBEsol+U search for the lowest filling of the orbitals (12 atoms, 6 k-points, spin-polarised, light settings): 21 s on 4 vCPUs (Intel Xeon).", "Together these used 71 vCPU-minutes."]}}